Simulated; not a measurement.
{"material": "amorphous Ge₂₅Sb₉Se₆₁Te₅", "nominal_atomic_percent": {"Ge": 25.0, "Sb": 9.0, "Se": 61.0, "Te": 5.0}, "how_its_cells_were_made": "A learned potential (a NEP) cooled 6 melts of about 100 atoms (starting temperature 1200 K) at 0.7 K/ps, under 0.3 GPa, and another, PET-MAD, annealed them. VASP, in r²SCAN+rVV10 without spin, then relaxed each glass's atoms and volume at 0 K. The melts were cooled under a load, which was chosen to bring six trial glasses near their measured densities. So fast a quench leaves more disorder than a real glass has, and the composition may really crystallise or unmix.", "cell": "Number 6 of 6. One cell's values scatter about the glass's.", "atoms_in_the_cell": {"Ge": 25, "Sb": 10, "Se": 62, "Te": 5}, "structure": {"method": "A learned potential's quench, last relaxed in r²SCAN+rVV10 by our DFT code.", "cubic_cell_side_angstrom": 14.555, "positions_angstrom": {"Ge": [[14.35, 12.76, 0.8], [13.1, 4.76, 2.63], [9.4, 0.0, 6.39], [12.86, 0.16, 7.41], [7.18, 2.65, 5.07], [3.04, 12.72, 8.13], [1.19, 1.15, 9.07], [5.63, 10.36, 4.88], [1.92, 8.28, 12.19], [0.34, 5.82, 5.7], [5.15, 7.81, 14.29], [11.66, 8.8, 10.07], [3.31, 13.28, 5.03], [9.62, 5.75, 9.52], [11.02, 14.18, 1.05], [11.96, 5.88, 12.01], [11.11, 11.63, 7.87], [4.89, 4.18, 0.28], [0.69, 8.16, 9.4], [5.28, 11.76, 11.26], [2.99, 10.48, 0.04], [8.57, 11.12, 5.53], [7.29, 1.53, 1.68], [6.92, 5.18, 7.56], [11.78, 10.53, 1.11]], "Sb": [[2.96, 4.1, 7.31], [3.96, 6.24, 9.07], [12.49, 7.96, 3.59], [8.34, 9.26, 0.5], [2.41, 2.86, 12.98], [6.16, 1.12, 12.66], [3.01, 14.22, 1.28], [8.07, 4.36, 11.27], [2.16, 8.04, 3.61], [11.64, 3.43, 0.01]], "Se": [[1.83, 11.72, 1.83], [11.28, 1.47, 6.21], [9.26, 5.17, 7.25], [9.24, 13.15, 4.47], [4.23, 6.24, 1.27], [7.36, 7.21, 13.73], [3.44, 12.12, 12.93], [0.06, 8.25, 5.39], [2.34, 5.56, 4.42], [3.05, 2.55, 9.45], [11.53, 11.15, 10.16], [2.1, 11.62, 6.22], [4.29, 8.2, 12.09], [1.43, 8.69, 14.46], [6.62, 11.21, 6.89], [0.51, 4.98, 7.87], [4.31, 8.39, 5.11], [12.48, 8.2, 12.18], [0.98, 10.01, 10.89], [7.01, 10.13, 11.22], [0.37, 1.17, 6.83], [10.88, 8.37, 0.78], [4.19, 14.42, 6.93], [11.89, 5.13, 9.77], [6.54, 14.29, 0.32], [1.56, 13.48, 9.79], [7.19, 3.65, 0.56], [10.92, 5.15, 1.88], [13.54, 4.72, 13.3], [0.91, 14.51, 14.26], [9.41, 8.11, 9.8], [12.94, 12.47, 6.65], [12.97, 4.67, 5.01], [3.61, 0.69, 12.36], [6.49, 13.81, 10.88], [13.26, 11.24, 13.93], [2.47, 8.13, 7.86], [4.47, 4.39, 12.51], [13.16, 8.29, 8.25], [13.78, 2.79, 1.64], [11.91, 0.17, 13.4], [4.92, 12.26, 3.59], [3.09, 2.77, 1.03], [12.96, 13.67, 2.46], [5.78, 4.49, 5.6], [12.48, 0.02, 9.77], [9.91, 11.97, 1.12], [7.68, 9.69, 3.85], [12.97, 10.46, 3.17], [9.94, 5.41, 13.11], [7.54, 1.33, 7.0], [2.04, 0.23, 3.68], [6.09, 7.33, 8.02], [10.31, 9.84, 6.54], [5.8, 1.47, 3.5], [5.0, 9.77, 1.11], [8.99, 3.7, 4.08], [14.17, 6.8, 1.96], [9.4, 13.21, 8.34], [1.01, 6.4, 11.04], [6.17, 3.79, 9.28], [4.28, 11.0, 9.22]], "Te": [[9.55, 0.13, 12.25], [8.64, 11.11, 12.94], [13.87, 1.96, 10.62], [9.67, 2.14, 10.44], [9.78, 1.58, 2.58]]}}, "density": {"method": "The volume that VASP's r²SCAN+rVV10 gave after the learned potential's quench.", "known_error": "It was about 4% under the measured density in 32 chalcogenide glasses and films.", "g_per_cm3": 4.61}, "thermal_conductivity": {"method": "Calculated by the harmonic theory of Allen and Feldman, in r²SCAN+rVV10 without spin, by our plane-wave PAW DFT code. That relaxed the cell's atoms again at its volume, to 0.003 eV/Å, and found its force constants by perturbation theory, at 300 eV and Γ. They were interpolated to 4×4×4 wavevectors, with the long-ranged forces of the Born charges. A mode's diffusivity sums its couplings to the others by the heat flux, and we gave that sum's delta function a Gaussian's standard deviation of 0.38 meV, which is four spacings of the lower half of the modes. The modes have Bose–Einstein statistics, and the structure is frozen at every temperature. Anharmonicity, the long free paths of sound waves, any electrons' heat and a film's interfaces are left out.", "known_error": "It usually reads low, and it failed its check on changes. For about 35 chalcogenide glasses and films at room temperature, it gave a median of about 0.75 of the measured value, and 0.6 to 1.15 for eight in ten. Most bulk selenides read about 0.7, as did Ge₂Sb₂Te₅, the best-measured film, while one laboratory's films and two Te-rich glasses mostly read high. It followed the changes among bulk Ge–Ga–Se glasses, but among like tellurides it did worse than assuming none. Other temperatures are unchecked, and many such glasses soften or crystallise below 600 K.", "at_300_k_w_per_m_k": 0.157, "along_x_y_and_z_at_300_k_w_per_m_k": [0.174, 0.161, 0.134], "by_temperature_w_per_m_k": {"100 K": 0.139, "150 K": 0.149, "200 K": 0.153, "250 K": 0.155, "300 K": 0.157, "400 K": 0.158, "500 K": 0.159, "600 K": 0.159}}, "dielectric_response": {"method": "Perturbation theory in r²SCAN+rVV10 by our DFT code, on one shifted k-point, with the ions' part from the harmonic modes at Γ. One soft mode can dominate that part in a cell.", "known_error": "These weren't checked against measurements, and defect levels in a quenched cell's gap can inflate them. In 99 chalcogenide cells the electronic constant was a median 6% above that of a method in VASP, and the static one 9%.", "electronic_dielectric_constant": 7.79, "static_dielectric_constant": 13.8, "mean_born_charges_e": {"Ge": 2.51, "Sb": 2.71, "Se": -1.48, "Te": 0.36}}, "run_times": ["r²SCAN+rVV10 relaxation, perturbation theory with a field and Allen–Feldman sums in our DFT code (102 atoms): 1,262 s on 16 vCPUs (AMD EPYC)."]}